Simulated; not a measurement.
{"formula": "Y2AgCuO4", "space_group": "P-6m2", "property": "effective masses", "method": {"name": "r²SCAN without spin–orbit coupling or phonons, as the bare bands' conductivity masses, averaged over each edge's carriers at 300 K", "program": "The DFT code and BoltzTraP2 26.3.1", "known_error": "We have no test on bands as narrow as its holes', whose masses depend strongly on the functional, and whose real carriers often hop as small polarons, while in our tests the electrons' masses of 12 semiconductors were 8% off HSE06's."}, "notes": ["A carrier's mass is the harmonic mean over directions.", "The distance to the next band is the least at one k-point, among the states within 0.1 eV of the edge.", "Values are capped at 50 mₑ. A heavier mass is only rough, and the interpolation's noise can make it far too light.", "The remaining notes are on the crystal's structure and ground state.", "r²SCAN binds monovalent Cu in oxides too weakly against divalent Cu and the metal, by about 0.1 eV for each Cu atom in our test against measurement. So it makes Cu₂O unstable against CuO and Cu, though the real one is stable.", "r²SCAN puts Cu's and Ag's filled d levels too high, so such a compound's gap is typically 0.8 to 1.5 eV too narrow, and can close."], "values": {"electron_mass_mₑ": 1.0, "electron_masses_by_direction_mₑ": {"in the ab plane": 1.4, "along c": 0.66}, "electron_density_of_states_mass_mₑ": 0.99, "effective_density_of_conduction_states_at_300_K_per_cm3": 2.5e+19, "conduction_bottom_at": "Γ", "distance_to_the_next_conduction_band_eV": 1.25, "hole_mass_mₑ": 3.5, "hole_masses_by_direction_mₑ": {"in the ab plane": 2.3, "along c": "over 50"}, "hole_density_of_states_mass_mₑ": 7.6, "effective_density_of_valence_states_at_300_K_per_cm3": 5.2e+20, "valence_top_at": "H", "distance_to_the_next_valence_band_eV": 0.21}, "structure": {"cell": {"a": 3.518, "c": 11.87}, "sites": [["Ag", "1a", 0, 0, 0], ["Y", "2h", "1/3", "2/3", 0.2607], ["Cu", "1f", "2/3", "1/3", 0.5], ["O", "2g", 0, 0, 0.1734], ["O", "2i", "2/3", "1/3", 0.3476]], "relaxed_in": "r²SCAN", "starting_structure": "a calculated one from the Open Quantum Materials Database"}, "ground_state": {"method": "r²SCAN", "program": "dft", "energy_above_hull_meV_per_atom": 76, "magnetic_order": "none"}, "notes_on_the_results": {"notes": ["Holes, whose edge lies at H: 2.34 mₑ in the ab plane and 280 along c, with a harmonic mean of 3.49. Their density-of-states mass, with all bands and valleys, is 7.57 mₑ. At the edge's own wavevector, the next band lies 0.32 eV lower. Among the states within 0.1 eV of the edge, that vertical distance falls to about 0.21 eV."]}, "run_times": {"this_property": ["r²SCAN single point with band energies, 3 runs (8 atoms, 98 k-points): from 12 s (bands at 57 k-points) to 21 s (bands at 146 k-points) on 4 vCPUs (AMD EPYC), summing to 47 s.", "r²SCAN single point with band energies, 2 runs (8 atoms, 98 k-points, bands at 320 k-points): 9 to 12 s each on 16 vCPUs (AMD EPYC).", "BoltzTraP2, band interpolation and Boltzmann transport (8 atoms, 4 bands, 241 irreducible k-points): 6 s on 4 vCPUs (AMD EPYC).", "Together these used 9.1 vCPU-minutes."]}}